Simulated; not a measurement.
{"formula": "CrNi9Sb2", "space_group": "P4/mmm", "property": "band gap", "method": {"name": "HSE06, without phonons or spin–orbit coupling", "program": "dft", "known_error": "In our tests HSE06 closed several narrow gaps, of up to 0.3 eV, and an optical one of 0.75 eV. A zero can also be false where the real crystal has a lower symmetry."}, "notes": ["The run keeps the crystal's symmetry, so it could miss a gap that needs orbitals or charges to order.", "The remaining notes are on the crystal's structure and ground state.", "r²SCAN puts the magnetic metals Cr, Fe and Co too low in energy beside many of their compounds, so one that has been made can seem unstable, most of all where that element is among its competing phases.", "r²SCAN can give a metal moments that are too large, or that the real one lacks, and can choose the wrong order."], "values": {"band_gap_eV": 0.0}, "structure": {"cell": {"a": 3.65, "c": 10.864}, "sites": [["Cr", "1a", 0, 0, 0], ["Ni", "1c", 0.5, 0.5, 0], ["Ni", "2e", 0, 0.5, 0.5], ["Ni", "2h", 0.5, 0.5, 0.3317], ["Ni", "4i", 0, 0.5, 0.1564], ["Sb", "2g", 0, 0, 0.3258]], "relaxed_in": "r²SCAN", "starting_structure": "a calculated one from the Alexandria database"}, "ground_state": {"method": "r²SCAN", "program": "dft", "energy_above_hull_meV_per_atom": 37, "band_gap_eV": 0.0, "band_gap_with_spin_orbit_eV": 0.0, "magnetic_order": "ferromagnetic"}, "notes_on_the_results": {"notes": ["Neither spin has a gap at the Fermi level in HSE06."]}, "run_times": {"this_property": ["HSE06 single point with band energies (12 atoms, 128 k-points, bands at 6 k-points, spin-polarised): 91 s on 16 vCPUs (AMD EPYC).", "HSE06 single point (12 atoms, 128 k-points, spin-polarised): 81 s on 16 vCPUs (AMD EPYC).", "Together these used 46 vCPU-minutes."]}}